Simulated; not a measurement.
{"formula": "EuGd2O4", "space_group": "Fd-3m", "property": "altermagnetism and spin splitting", "method": {"name": "r²SCAN", "program": "dft", "known_error": "Its classing of a given order agreed with a second analysis for all 137 antiferromagnets in our tests, and r²SCAN overstated the largest splitting by 40% in the one metal that we set against photoemission (Yang et al., arXiv:2405.12575)."}, "notes": ["These values belong to the calculated collinear order, which may well not be the real one, and another order would have others.", "The remaining notes are on the crystal's structure and ground state.", "r²SCAN can make the volume of a compound of divalent Eu 5% too small.", "r²SCAN puts europium's filled 4f states too high, so the real gap may be much wider than r²SCAN's.", "r²SCAN can choose the wrong magnetic order, or give one to a crystal that really has none."], "caution": "The crystal's structure or ground state is in some doubt; see the notes after the results.", "structure": {"origin_choice": 2, "cell": {"a": 9.862}, "sites": [["Eu", "8a", 0.125, 0.125, 0.125], ["Gd", "16d", 0.5, 0.5, 0.5], ["O", "32e", 0.2647, 0.2647, 0.2647]], "relaxed_in": "r²SCAN", "starting_structure": "a calculated one from the Open Quantum Materials Database"}, "values": {"is_altermagnet": true, "largest_spin_moment_within_a_sphere_μB": 6.86, "wave_type": "d", "mean_splitting_in_the_top_1_eV_of_filled_states_eV": 0.001, "mean_splitting_in_the_bottom_1_eV_of_empty_states_eV": 0.026, "largest_splitting_in_those_filled_states_eV": 0.006, "is_clearly_below_other_sorts_of_order": false, "best_other_order_less_best_altermagnet_meV_per_magnetic_atom": 0.4}, "ground_state": {"method": "r²SCAN", "program": "dft", "energy_above_hull_meV_per_atom": 36, "magnetic_order": "antiferromagnetic", "kind_of_order_is_decided_in_this_method": false}, "notes_on_the_results": {"notes": ["In the calculated order, spins are opposed in 2/3 of the Gd–Gd pairs at 3.49 Å and in half of the Eu–Gd pairs at 4.09 Å. The real crystal's pattern can be another.", "It is an altermagnet, of d-wave type. No translation or inversion takes one spin's atoms to the other's, but a fourfold screw rotation does. So the two spins' bands are split, with a sign that changes across two surfaces through Γ. Of the orders that were searched, the best that isn't an altermagnet lies within 1 meV per Eu or Gd atom of it, which is too close to rank. That compares the best order of each sort on the structure and k-points of the search's rougher runs, and so leaves out what each gains by relaxing. An order that alternates from cell to cell is no altermagnet. For each of the 3 distinct ways to double the cell, the one that is most like this order was also run, with no atom moved from this order's own relaxed structure. The lowest of those, which alternates across the (100) planes, lies within 1 meV per Eu or Gd atom of it, which is too close to rank. The energy that is given for the best other order counts the lowest of the doubled cells too.", "The splittings leave out spin–orbit coupling, and are between each band and the same band of the other spin at its k-point. A mean splitting is over a mesh of 1,009 k-points that is skewed to keep off the planes where symmetry allows no splitting. The largest splitting found in the top 1 eV of the filled states is 0.006 eV, between −0.06 and −0.05 eV from the valence top, at L. Bands are paired in order of energy, which understates a splitting where they cross.", "The remaining notes are on the crystal's structure and ground state.", "Another structure of this formula, one built by analogy with a form of EuY₂O₄, in space group Pnma, lies 12 meV per atom below the crystal.", "The magnetic order is undecided, since the lowest states are too close to rank with confidence.", "The gap depends on the order: in r²SCAN and on the same k-points, another state, with a net moment of 7.0 μB per formula unit, has a gap that is 0.15 eV narrower."]}, "run_times": {"this_property": ["r²SCAN single point with band energies, 2 runs (14 atoms, 6×6×6 k-mesh, bands at 252 k-points, spin-polarised): 96 s to 2.4 min each on 16 vCPUs (Intel Xeon).", "r²SCAN single point (14 atoms, 128 k-points, spin-polarised): 65 s on 4 vCPUs (Intel Xeon).", "r²SCAN single point, 3 runs (28 atoms, 64 k-points, spin-polarised): 27 to 44 s each on 16 vCPUs (Intel Xeon), summing to 1.9 min.", "Together these used 99 vCPU-minutes."]}}